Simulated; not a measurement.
{"formula": "IrSbAs", "space_group": "P2_1/c", "property": "point defect", "of": {"defect": "Ge on As's site"}, "method": {"name": "r²SCAN supercell at one k-point, searched from several starting structures in PBEsol, corrected for its size, and set against HSE06's band edges", "program": "VASP 6.6.1, with our DFT code for the band edges and the permittivity, and pydefect 0.10.1 for the correction", "known_error": "Twenty-four acceptors' levels were 0.26 eV from measured ones on average, and mostly too deep; formation energies were 0.5 eV off for Schottky and Frenkel pairs, nearly all in halides, and a like calculation of neutral oxygen vacancies was 0.8 eV off."}, "notes": ["Charges from +1 to −1 were calculated, in a supercell of 48 atoms whose images lie 9.5 Å apart. There, at one mean-value k-point, away from Γ, VASP relaxed eight defect structures with PBEsol, and then, with r²SCAN, the best at each charge that the defect held. A relaxation stops, often at its first step in the second functional, once it is predicted to gain under 4 meV more in the first or 8 meV in the second, and that gain is counted. One that runs out of steps may have up to 50 meV left. The size correction (after Kumagai and Oba) uses a static permittivity of 26 to 28 by axis.", "This method can miss carriers that trap themselves on low-spin Co in its oxides, so it may miss one on Ir here, and a shallow level may in truth be deep.", "Only the nearest neighbours are listed, so longer bonds may be left out."], "caution": "The crystal's structure or ground state is in some doubt; see the notes after the results.", "structure": {"cell": {"a": 6.383, "b": 6.344, "c": 6.442, "beta": 113.64}, "sites": [["Ir", "4e", 0.2153, 0.008, 0.204], ["Sb", "4e", 0.3459, 0.6276, 0.1301], ["As", "4e", 0.1524, 0.136, 0.8226]], "relaxed_in": "r²SCAN", "starting_structure": "a calculated one from the Alexandria database"}, "values": {"host_band_gap_eV": 1.27, "stable_charges": [0, -1], "transition_levels": [{"charges": "0/-1", "above_valence_band_eV": 0.01, "below_conduction_band_eV": 1.27, "kind": "shallow acceptor"}], "formation_energy_with_fermi_level_at_valence_band_top_eV": {"0": 0.53, "-1": 0.54}, "formation_energy_with_fermi_level_in_mid_gap_eV": -0.1, "growth_for_these_energies": {"favours_the_defect": "most", "chemical_potentials_from_elements_at_0_K_eV": {"Ge": 0.0, "As": -0.5}, "in_equilibrium_with": ["elemental Ge", "solid Ir₄Ge₅ from the Materials Project", "solid IrSb₃ from the Materials Project"]}}, "ground_state": {"method": "r²SCAN", "program": "our DFT code", "energy_above_hull_meV_per_atom": 0, "magnetic_order": "none"}, "notes_on_the_results": {"notes": ["Aligned by the mean electrostatic potential, HSE06's valence-band top lies 0.18 eV below r²SCAN's, and its conduction-band bottom 0.14 eV above r²SCAN's, whose gap is 0.95 eV with the supercell's settings. These values leave out spin–orbit coupling, which narrows the ground state's gap by 0.05 eV. Unless it is said below, a deep level stays put while those edges move, so its depth changes by that edge's shift.", "The level (0/−1) is shallow: no deeper state of its hole was found by a search that began in PBEsol, and a hydrogen-like model with a calculated band mass of 0.38 free-electron masses binds it by under 0.01 eV.", "At a charge of −1, it has 3 Ir at 2.47 to 2.50 Å and 1 Sb at 2.66 Å, where As had 3 Ir at 2.46 Å and 1 Sb at 2.66 Å.", "With the Fermi level less than 0.74 eV below the conduction-band bottom its energy is below zero, so it would form until it had pushed the Fermi level back.", "The remaining notes are on the crystal's structure and ground state.", "Without spin–orbit coupling, a narrow gap in r²SCAN of a compound of Sb, Te, Hg or Tl can be too wide as well as too narrow."]}, "run_times": {"this_property": ["Our DFT code, r²SCAN single point (12 atoms, 40 k-points): 13 s on 4 vCPUs (AMD EPYC).", "Our DFT code, HSE06 single point with band energies (12 atoms, 72 k-points, bands at 5 k-points): 4.0 min on 16 vCPUs (AMD EPYC).", "Our DFT code, r²SCAN single point with band energies (12 atoms, 80 k-points, bands at 4 k-points): 13 s on 4 vCPUs (AMD EPYC).", "Our DFT code, r²SCAN DFPT Γ-point phonons, permittivity and Born charges with their ground state (12 atoms, 96 k-points, 490-point k-mesh for the density and further k-points of its own for the field's response): 3.8 min on 16 vCPUs (AMD EPYC).", "pydefect, finite-size charge corrections, 7 runs: 2 to 3 s each on 4 vCPUs (AMD EPYC), summing to 15 s.", "Its runs, timed or not, include those on the perfect crystal, and any on an element, but not those behind its hull of competing phases."]}}